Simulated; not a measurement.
{"formula": "Lu2Fe3Si5", "space_group": "P4/mnc", "property": "altermagnetism and spin splitting", "method": {"name": "r²SCAN", "program": "The DFT code and BoltzTraP2 26.3.1", "known_error": "Its classing of a given order agreed with a second analysis for all 137 antiferromagnets in our tests, and r²SCAN overstated the largest splitting by 40% in the one metal that we set against photoemission (Yang et al., arXiv:2405.12575)."}, "notes": ["The remaining notes are on the crystal's structure and ground state.", "r²SCAN can give a metal moments that are too large, or that the real one lacks, and can choose the wrong order."], "structure": {"cell": {"a": 10.203, "c": 5.36}, "sites": [["Lu", "8h", 0.0689, 0.2371, 0], ["Fe", "4d", 0, 0.5, 0.25], ["Fe", "8h", 0.3558, 0.6235, 0], ["Si", "4e", 0, 0, 0.2614], ["Si", "8g", 0.178, 0.678, 0.25], ["Si", "8h", 0.1802, 0.477, 0]], "relaxed_in": "r²SCAN", "starting_structure": "a calculated one from the Materials Project"}, "values": {"is_altermagnet": true, "largest_spin_moment_within_a_sphere_μB": 0.63, "wave_type": "d", "mean_splitting_in_the_top_1_eV_of_filled_states_eV": 0.02, "mean_splitting_in_the_bottom_1_eV_of_empty_states_eV": 0.031, "largest_splitting_in_those_filled_states_eV": 0.234, "largest_spin_polarisation_of_a_current_percent": 8, "is_clearly_below_other_sorts_of_order": false, "best_other_order_less_best_altermagnet_meV_per_magnetic_atom": 1.5}, "ground_state": {"method": "r²SCAN", "program": "dft", "energy_above_hull_meV_per_atom": 0, "magnetic_order": "antiferromagnetic"}, "notes_on_the_results": {"notes": ["In the calculated order, spins are opposed in all of the Fe2–Fe2 pairs at 2.74 Å and in none at 3.87 Å. An element's sites are numbered as they come in the structure. The real crystal's pattern can be another.", "It is an altermagnet, of d-wave type. No translation or inversion takes one spin's atoms to the other's, but a fourfold rotation does. So the two spins' bands are split, with a sign that changes across two surfaces through Γ. Of the orders that were searched, the best that isn't an altermagnet lies within 4 meV per magnetic atom of it, which is too close to rank. That compares the best order of each sort on the structure and k-points of the search's rougher runs, and so leaves out what each gains by relaxing. An order that alternates from cell to cell is no altermagnet. For each of the 5 distinct ways to double the cell, the one that is most like this order was also run, with no atom moved from this order's own relaxed structure. The lowest of those, which alternates across the (100) planes, lies within 4 meV per magnetic atom of it, which is too close to rank. The energy that is given for the best other order counts the lowest of the doubled cells too.", "The splittings leave out spin–orbit coupling, and are between each band and the same band of the other spin at its k-point. A mean splitting is over a mesh of 251 k-points that is skewed to keep off the planes where symmetry allows no splitting. The largest splitting found in the top 1 eV of the filled states is 0.23 eV, between −0.10 and +0.13 eV from the Fermi level, at a point near k = (0.25, 0.25, 0.17). Bands are paired in order of energy, which understates a splitting where they cross. By BoltzTraP2, at 300 K and with one relaxation time for both spins, a current is polarised by up to 8%, one way along [1 1 0] and the other way along [1 −1 0]. Here k is in the reciprocal axes of the conventional cell."]}, "run_times": {"this_property": ["r²SCAN single point with band energies (40 atoms, 160 k-points, bands at 125 k-points, spin-polarised): 4.4 min on 16 vCPUs (Intel Xeon).", "BoltzTraP2, band interpolation and Boltzmann transport for one spin (40 atoms, 12 bands, 76 irreducible k-points): 1 s on 16 vCPUs (AMD EPYC).", "r²SCAN single point, 9 runs (spin-polarised): from 87 s (40 atoms, 96 k-points) to 14 min (80 atoms, 48 k-points) on 16 vCPUs, summing to 54 min.", "Together these used 15 vCPU-hours."]}}